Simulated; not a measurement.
{"series": "A surface atom takes a neighbour's end group (the atom's end groups: H₃; the atom's bonds to the solid: 1; the earlier steps: 2 × H₂; the group that moves: H)", "what_changes": "the surface and its site", "about": "These values are gathered from the members' own records, and the series may have further members that aren't given here. A pair of members is compared in the methods that have both. The methods disagree on it if two put it in opposite orders, each by more than any stated margin, and it's otherwise too close to tell if one is within that margin. Signs are counted likewise. A percentage is null where the mean size is within the margin. Agreement between methods doesn't show that they're right.", "quantities": [{"quantity": "the barrier from the lowest earlier minimum on the surface to the saddle, in eV", "methods_and_checks": [{"for": ["4H-SiC(000-1), with one H on each top C atom; site 1; (*Si)CH₃", "Ge(100)-(2×1), with one H on each dimer atom; site 1; (*Ge)GeH₃", "Ge(110), with one H on each top Ge atom; site 1; (*Ge)GeH₃", "Si(110), with one H on each top Si atom; site 1; (*Si)SiH₃", "Si₀.₅Ge₀.₅(100)-(2×1), with one H on each dimer atom; site 1; (*Ge)GeH₃", "Si₀.₅Ge₀.₅(100)-(2×1), with one H on each dimer atom; site 2; (*Si)SiH₃", "Si₀.₅Ge₀.₅(100)-(2×1), with one H on each dimer atom; site 3; (*Si)GeH₃", "Si₀.₅Ge₀.₅(100)-(2×1), with one H on each dimer atom; site 4; (*Ge)SiH₃", "Si₀.₅Ge₀.₅(100)-(2×1), with one H on each dimer atom; site 5; (*Si)GeH₃", "Si₀.₅Ge₀.₅(100)-(2×1), with one H on each dimer atom; site 6; (*Si)SiH₃", "diamond(100)-(2×1), with one H on each dimer atom; site 1; (*C)CH₃"], "about": "Plane-wave PAW DFT on slabs in VASP 6.6.1, with no zero-point terms. A learned potential proposed the structures, r²SCAN+rVV10 converged them, and any other method is a single point on those. Against seven measured activation energies of eliminations from silanes, halodisilanes and germanes in the gas, r²SCAN+rVV10 with zero-point terms was off by 0.18 eV on average (8%), and missed our mark on the changes between like reactions (0.28 eV off, or about 100% of their mean size). On those molecules ωB97M-V (7%) and CCSD(T) (5%) met our marks. Taking SiF₂, SiCl₂, GeCl₂ or GeBr₂ out of a whole dimer on a perfect (100) terrace needed about twice the energy that their measured desorption temperatures imply (2.1 eV or 93% more, for an assumed prefactor of 10¹⁴ per second), which missed our mark, so a real face probably loses them by another route. These checks, and any counts of repeated searches, are from calculations in our DFT code, another code. The quickest 26 of 28 steps that were searched afresh in both codes had the same sort of outcome, though in one a search found only a part of the path. Their r²SCAN+rVV10 barriers and other energies differed by a mean 0.018 eV (under 2%), and by at most 0.05 eV but for two reaction energies (0.13 and 0.28 eV), whose searches probably found different products. The other 2 weren't compared. RPBE has no dispersion term, so can put a state that dispersion binds, as it does a large adsorbed molecule, far too high. The methods' agreement is therefore also counted without it. A value “on a cluster” is a hybrid's on the slab, corrected to the named method on a cluster that is cut from it, and so isn't independent of that hybrid's."}, {"for": ["4H-SiC(0001), with one H on each top Si atom; site 1; (*C)SiH₃", "Ge(111), with one H on each top Ge atom; site 1; (*Ge)GeH₃"], "about": "Plane-wave PAW DFT on slabs in VASP 6.6.1, with no zero-point terms. A learned potential proposed the structures, r²SCAN+rVV10 converged them, and any other method is a single point on those. Against seven measured activation energies of eliminations from silanes, halodisilanes and germanes in the gas, r²SCAN+rVV10 with zero-point terms was off by 0.18 eV on average (8%), and missed our mark on the changes between like reactions (0.28 eV off, or about 100% of their mean size). On those molecules ωB97M-V (7%) and CCSD(T) (5%) met our marks. Taking SiF₂, SiCl₂, GeCl₂ or GeBr₂ out of a whole dimer on a perfect (100) terrace needed about twice the energy that their measured desorption temperatures imply (2.1 eV or 93% more, for an assumed prefactor of 10¹⁴ per second), which missed our mark, so a real face probably loses them by another route. These checks, and any counts of repeated searches, are from calculations in our DFT code, another code. The quickest 26 of 28 steps that were searched afresh in both codes had the same sort of outcome, though in one a search found only a part of the path. Their r²SCAN+rVV10 barriers and other energies differed by a mean 0.018 eV (under 2%), and by at most 0.05 eV but for two reaction energies (0.13 and 0.28 eV), whose searches probably found different products. The other 2 weren't compared. RPBE has no dispersion term, so can put a state that dispersion binds, as it does a large adsorbed molecule, far too high. The methods' agreement is therefore also counted without it."}], "members": [{"member": "4H-SiC(000-1), with one H on each top C atom; site 1; (*Si)CH₃", "note": "Its own record lists a doubt. Earlier steps left its group in a pit, and the value includes the relief of any strain there.", "r²SCAN+rVV10": 1.43, "HSE06-D3(BJ)": 1.51, "rev-vdW-DF2": 1.22, "RPBE": 1.09, "ωB97M-V on a cluster": 1.74}, {"member": "4H-SiC(0001), with one H on each top Si atom; site 1; (*C)SiH₃", "note": "Its own record lists a doubt. Earlier steps left its group in a pit, and the value includes the relief of any strain there.", "r²SCAN+rVV10": 1.22, "HSE06-D3(BJ)": 1.3, "rev-vdW-DF2": 1.16, "RPBE": 0.96}, {"member": "Ge(100)-(2×1), with one H on each dimer atom; site 1; (*Ge)GeH₃", "note": "Earlier steps left its group in a pit, and the value includes the relief of any strain there.", "r²SCAN+rVV10": 1.51, "HSE06-D3(BJ)": 1.55, "rev-vdW-DF2": 1.16, "RPBE": 1.08, "ωB97M-V on a cluster": 1.61}, {"member": "Ge(110), with one H on each top Ge atom; site 1; (*Ge)GeH₃", "note": "Its own record lists a doubt. Its saddle is very loose, or another motion's. Earlier steps left its group in a pit, and the value includes the relief of any strain there.", "r²SCAN+rVV10": 1.27, "HSE06-D3(BJ)": 1.33, "rev-vdW-DF2": 0.92, "RPBE": 0.75, "ωB97M-V on a cluster": 1.38}, {"member": "Ge(111), with one H on each top Ge atom; site 1; (*Ge)GeH₃", "note": "Earlier steps left its group in a pit, and the value includes the relief of any strain there.", "r²SCAN+rVV10": 1.25, "HSE06-D3(BJ)": 1.36, "rev-vdW-DF2": 0.93, "RPBE": 0.88}, {"member": "Si(110), with one H on each top Si atom; site 1; (*Si)SiH₃", "note": "Only a part of the step has a saddle. Earlier steps left its group in a pit, and the value includes the relief of any strain there."}, {"member": "Si₀.₅Ge₀.₅(100)-(2×1), with one H on each dimer atom; site 1; (*Ge)GeH₃", "note": "Its own record lists a doubt. Earlier steps left its group in a pit, and the value includes the relief of any strain there.", "r²SCAN+rVV10": 1.66, "HSE06-D3(BJ)": 1.74, "rev-vdW-DF2": 1.51, "RPBE": 1.38}, {"member": "Si₀.₅Ge₀.₅(100)-(2×1), with one H on each dimer atom; site 2; (*Si)SiH₃", "note": "Its own record lists a doubt. Earlier steps left its group in a pit, and the value includes the relief of any strain there.", "r²SCAN+rVV10": 1.73, "HSE06-D3(BJ)": 1.74, "rev-vdW-DF2": 1.43, "RPBE": 1.31, "ωB97M-V on a cluster": 1.76}, {"member": "Si₀.₅Ge₀.₅(100)-(2×1), with one H on each dimer atom; site 3; (*Si)GeH₃", "note": "Its own record lists a doubt. Earlier steps left its group in a pit, and the value includes the relief of any strain there.", "r²SCAN+rVV10": 2.12, "HSE06-D3(BJ)": 2.12, "rev-vdW-DF2": 2.01, "RPBE": 1.88}, {"member": "Si₀.₅Ge₀.₅(100)-(2×1), with one H on each dimer atom; site 4; (*Ge)SiH₃", "note": "Its own record lists a doubt. Earlier steps left its group in a pit, and the value includes the relief of any strain there.", "r²SCAN+rVV10": 1.53, "HSE06-D3(BJ)": 1.57, "rev-vdW-DF2": 1.24, "RPBE": 1.17, "ωB97M-V on a cluster": 1.6}, {"member": "Si₀.₅Ge₀.₅(100)-(2×1), with one H on each dimer atom; site 5; (*Si)GeH₃", "note": "Its own record lists a doubt. Earlier steps left its group in a pit, and the value includes the relief of any strain there.", "r²SCAN+rVV10": 1.73, "HSE06-D3(BJ)": 1.79, "rev-vdW-DF2": 1.56, "RPBE": 1.41}, {"member": "Si₀.₅Ge₀.₅(100)-(2×1), with one H on each dimer atom; site 6; (*Si)SiH₃", "note": "Its own record lists a doubt. Earlier steps left its group in a pit, and the value includes the relief of any strain there.", "r²SCAN+rVV10": 2.07, "HSE06-D3(BJ)": 2.12, "rev-vdW-DF2": 1.92, "RPBE": 1.79}, {"member": "diamond(100)-(2×1), with one H on each dimer atom; site 1; (*C)CH₃", "note": "Its own record lists a doubt. Earlier steps left its group in a pit, and the value includes the relief of any strain there.", "r²SCAN+rVV10": 0.96, "HSE06-D3(BJ)": 1.21, "rev-vdW-DF2": 0.89, "RPBE": 0.68}], "agreement": {"margin": 0.03, "all methods but RPBE and ωB97M-V on a cluster": {"on_each_member's_sign": {"agree": 12, "disagree": 0}, "on_each_pair's_order": {"agree": 55, "disagree": 4, "too_close_to_tell": 7}}, "all methods": {"on_each_member's_sign": {"agree": 12, "disagree": 0}, "on_each_pair's_order": {"agree": 53, "disagree": 5, "too_close_to_tell": 8}}, "HSE06-D3(BJ) against r²SCAN+rVV10": {"on_each_member's_sign": {"agree": 12, "disagree": 0}, "on_each_pair's_order": {"agree": 59, "disagree": 0, "too_close_to_tell": 7}, "mean_difference": 0.0717, "mean_absolute_difference_as_percent_of_the_mean_size": 4.7, "mean_absolute_difference_in_changes_between_members_as_percent_of_their_mean_size": 15.8}, "rev-vdW-DF2 against r²SCAN+rVV10": {"on_each_member's_sign": {"agree": 12, "disagree": 0}, "on_each_pair's_order": {"agree": 56, "disagree": 3, "too_close_to_tell": 7}, "mean_difference": -0.211, "mean_absolute_difference_as_percent_of_the_mean_size": 13.7, "mean_absolute_difference_in_changes_between_members_as_percent_of_their_mean_size": 31.3}, "RPBE against r²SCAN+rVV10": {"on_each_member's_sign": {"agree": 12, "disagree": 0}, "on_each_pair's_order": {"agree": 58, "disagree": 2, "too_close_to_tell": 6}, "mean_difference": -0.342, "mean_absolute_difference_as_percent_of_the_mean_size": 22.2, "mean_absolute_difference_in_changes_between_members_as_percent_of_their_mean_size": 23.5}, "ωB97M-V on a cluster against r²SCAN+rVV10": {"on_each_member's_sign": {"agree": 5, "disagree": 0}, "on_each_pair's_order": {"agree": 6, "disagree": 2, "too_close_to_tell": 2}, "mean_difference": 0.124, "mean_absolute_difference_as_percent_of_the_mean_size": 8.3, "mean_absolute_difference_in_changes_between_members_as_percent_of_their_mean_size": 58.8}}}, {"quantity": "the largest rise on the whole way from the reactants to the products, any desorption included, in eV", "methods_and_checks": [{"for": ["4H-SiC(000-1), with one H on each top C atom; site 1; (*Si)CH₃", "Ge(100)-(2×1), with one H on each dimer atom; site 1; (*Ge)GeH₃", "Ge(110), with one H on each top Ge atom; site 1; (*Ge)GeH₃", "Si(110), with one H on each top Si atom; site 1; (*Si)SiH₃", "Si₀.₅Ge₀.₅(100)-(2×1), with one H on each dimer atom; site 1; (*Ge)GeH₃", "Si₀.₅Ge₀.₅(100)-(2×1), with one H on each dimer atom; site 2; (*Si)SiH₃", "Si₀.₅Ge₀.₅(100)-(2×1), with one H on each dimer atom; site 3; (*Si)GeH₃", "Si₀.₅Ge₀.₅(100)-(2×1), with one H on each dimer atom; site 4; (*Ge)SiH₃", "Si₀.₅Ge₀.₅(100)-(2×1), with one H on each dimer atom; site 5; (*Si)GeH₃", "Si₀.₅Ge₀.₅(100)-(2×1), with one H on each dimer atom; site 6; (*Si)SiH₃", "diamond(100)-(2×1), with one H on each dimer atom; site 1; (*C)CH₃"], "about": "Plane-wave PAW DFT on slabs in VASP 6.6.1, with no zero-point terms. A learned potential proposed the structures, r²SCAN+rVV10 converged them, and any other method is a single point on those. Against seven measured activation energies of eliminations from silanes, halodisilanes and germanes in the gas, r²SCAN+rVV10 with zero-point terms was off by 0.18 eV on average (8%), and missed our mark on the changes between like reactions (0.28 eV off, or about 100% of their mean size). On those molecules ωB97M-V (7%) and CCSD(T) (5%) met our marks. Taking SiF₂, SiCl₂, GeCl₂ or GeBr₂ out of a whole dimer on a perfect (100) terrace needed about twice the energy that their measured desorption temperatures imply (2.1 eV or 93% more, for an assumed prefactor of 10¹⁴ per second), which missed our mark, so a real face probably loses them by another route. These checks, and any counts of repeated searches, are from calculations in our DFT code, another code. The quickest 26 of 28 steps that were searched afresh in both codes had the same sort of outcome, though in one a search found only a part of the path. Their r²SCAN+rVV10 barriers and other energies differed by a mean 0.018 eV (under 2%), and by at most 0.05 eV but for two reaction energies (0.13 and 0.28 eV), whose searches probably found different products. The other 2 weren't compared. RPBE has no dispersion term, so can put a state that dispersion binds, as it does a large adsorbed molecule, far too high. The methods' agreement is therefore also counted without it. A value “on a cluster” is a hybrid's on the slab, corrected to the named method on a cluster that is cut from it, and so isn't independent of that hybrid's."}, {"for": ["4H-SiC(0001), with one H on each top Si atom; site 1; (*C)SiH₃", "Ge(111), with one H on each top Ge atom; site 1; (*Ge)GeH₃"], "about": "Plane-wave PAW DFT on slabs in VASP 6.6.1, with no zero-point terms. A learned potential proposed the structures, r²SCAN+rVV10 converged them, and any other method is a single point on those. Against seven measured activation energies of eliminations from silanes, halodisilanes and germanes in the gas, r²SCAN+rVV10 with zero-point terms was off by 0.18 eV on average (8%), and missed our mark on the changes between like reactions (0.28 eV off, or about 100% of their mean size). On those molecules ωB97M-V (7%) and CCSD(T) (5%) met our marks. Taking SiF₂, SiCl₂, GeCl₂ or GeBr₂ out of a whole dimer on a perfect (100) terrace needed about twice the energy that their measured desorption temperatures imply (2.1 eV or 93% more, for an assumed prefactor of 10¹⁴ per second), which missed our mark, so a real face probably loses them by another route. These checks, and any counts of repeated searches, are from calculations in our DFT code, another code. The quickest 26 of 28 steps that were searched afresh in both codes had the same sort of outcome, though in one a search found only a part of the path. Their r²SCAN+rVV10 barriers and other energies differed by a mean 0.018 eV (under 2%), and by at most 0.05 eV but for two reaction energies (0.13 and 0.28 eV), whose searches probably found different products. The other 2 weren't compared. RPBE has no dispersion term, so can put a state that dispersion binds, as it does a large adsorbed molecule, far too high. The methods' agreement is therefore also counted without it."}], "members": [{"member": "4H-SiC(000-1), with one H on each top C atom; site 1; (*Si)CH₃", "note": "Its own record lists a doubt. Earlier steps left its group in a pit, and the value includes the relief of any strain there.", "r²SCAN+rVV10": 1.43, "HSE06-D3(BJ)": 1.51, "rev-vdW-DF2": 1.22, "RPBE": 1.09, "ωB97M-V on a cluster": 1.74}, {"member": "4H-SiC(0001), with one H on each top Si atom; site 1; (*C)SiH₃", "note": "Its own record lists a doubt. Earlier steps left its group in a pit, and the value includes the relief of any strain there.", "r²SCAN+rVV10": 1.22, "HSE06-D3(BJ)": 1.45, "rev-vdW-DF2": 1.16, "RPBE": 0.96}, {"member": "Ge(100)-(2×1), with one H on each dimer atom; site 1; (*Ge)GeH₃", "note": "Earlier steps left its group in a pit, and the value includes the relief of any strain there.", "r²SCAN+rVV10": 1.51, "HSE06-D3(BJ)": 1.59, "rev-vdW-DF2": 1.16, "RPBE": 1.08, "ωB97M-V on a cluster": 1.8}, {"member": "Ge(110), with one H on each top Ge atom; site 1; (*Ge)GeH₃", "note": "Its own record lists a doubt. Its saddle is very loose, or another motion's. Earlier steps left its group in a pit, and the value includes the relief of any strain there.", "r²SCAN+rVV10": 1.27, "HSE06-D3(BJ)": 1.33, "rev-vdW-DF2": 0.92, "RPBE": 0.75, "ωB97M-V on a cluster": 1.38}, {"member": "Ge(111), with one H on each top Ge atom; site 1; (*Ge)GeH₃", "note": "Earlier steps left its group in a pit, and the value includes the relief of any strain there.", "r²SCAN+rVV10": 1.25, "HSE06-D3(BJ)": 1.36, "rev-vdW-DF2": 0.93, "RPBE": 0.88}, {"member": "Si(110), with one H on each top Si atom; site 1; (*Si)SiH₃", "note": "Only a part of the step has a saddle. Earlier steps left its group in a pit, and the value includes the relief of any strain there."}, {"member": "Si₀.₅Ge₀.₅(100)-(2×1), with one H on each dimer atom; site 1; (*Ge)GeH₃", "note": "Its own record lists a doubt. Earlier steps left its group in a pit, and the value includes the relief of any strain there.", "r²SCAN+rVV10": 1.66, "HSE06-D3(BJ)": 1.74, "rev-vdW-DF2": 1.51, "RPBE": 1.38}, {"member": "Si₀.₅Ge₀.₅(100)-(2×1), with one H on each dimer atom; site 2; (*Si)SiH₃", "note": "Its own record lists a doubt. Earlier steps left its group in a pit, and the value includes the relief of any strain there.", "r²SCAN+rVV10": 1.73, "HSE06-D3(BJ)": 1.74, "rev-vdW-DF2": 1.43, "RPBE": 1.31, "ωB97M-V on a cluster": 1.76}, {"member": "Si₀.₅Ge₀.₅(100)-(2×1), with one H on each dimer atom; site 3; (*Si)GeH₃", "note": "Its own record lists a doubt. Earlier steps left its group in a pit, and the value includes the relief of any strain there.", "r²SCAN+rVV10": 2.12, "HSE06-D3(BJ)": 2.12, "rev-vdW-DF2": 2.01, "RPBE": 1.88}, {"member": "Si₀.₅Ge₀.₅(100)-(2×1), with one H on each dimer atom; site 4; (*Ge)SiH₃", "note": "Its own record lists a doubt. Earlier steps left its group in a pit, and the value includes the relief of any strain there.", "r²SCAN+rVV10": 1.53, "HSE06-D3(BJ)": 1.57, "rev-vdW-DF2": 1.24, "RPBE": 1.17, "ωB97M-V on a cluster": 1.6}, {"member": "Si₀.₅Ge₀.₅(100)-(2×1), with one H on each dimer atom; site 5; (*Si)GeH₃", "note": "Its own record lists a doubt. Earlier steps left its group in a pit, and the value includes the relief of any strain there.", "r²SCAN+rVV10": 1.73, "HSE06-D3(BJ)": 1.79, "rev-vdW-DF2": 1.56, "RPBE": 1.41}, {"member": "Si₀.₅Ge₀.₅(100)-(2×1), with one H on each dimer atom; site 6; (*Si)SiH₃", "note": "Its own record lists a doubt. Earlier steps left its group in a pit, and the value includes the relief of any strain there.", "r²SCAN+rVV10": 2.07, "HSE06-D3(BJ)": 2.17, "rev-vdW-DF2": 1.92, "RPBE": 1.79}, {"member": "diamond(100)-(2×1), with one H on each dimer atom; site 1; (*C)CH₃", "note": "Its own record lists a doubt. Earlier steps left its group in a pit, and the value includes the relief of any strain there.", "r²SCAN+rVV10": 0.96, "HSE06-D3(BJ)": 1.21, "rev-vdW-DF2": 0.89, "RPBE": 0.68}], "agreement": {"margin": 0.03, "all methods but RPBE and ωB97M-V on a cluster": {"on_each_member's_sign": {"agree": 12, "disagree": 0}, "on_each_pair's_order": {"agree": 55, "disagree": 4, "too_close_to_tell": 7}}, "all methods": {"on_each_member's_sign": {"agree": 12, "disagree": 0}, "on_each_pair's_order": {"agree": 52, "disagree": 7, "too_close_to_tell": 7}}, "HSE06-D3(BJ) against r²SCAN+rVV10": {"on_each_member's_sign": {"agree": 12, "disagree": 0}, "on_each_pair's_order": {"agree": 59, "disagree": 2, "too_close_to_tell": 5}, "mean_difference": 0.0917, "mean_absolute_difference_as_percent_of_the_mean_size": 6.0, "mean_absolute_difference_in_changes_between_members_as_percent_of_their_mean_size": 20.5}, "rev-vdW-DF2 against r²SCAN+rVV10": {"on_each_member's_sign": {"agree": 12, "disagree": 0}, "on_each_pair's_order": {"agree": 56, "disagree": 3, "too_close_to_tell": 7}, "mean_difference": -0.211, "mean_absolute_difference_as_percent_of_the_mean_size": 13.7, "mean_absolute_difference_in_changes_between_members_as_percent_of_their_mean_size": 31.3}, "RPBE against r²SCAN+rVV10": {"on_each_member's_sign": {"agree": 12, "disagree": 0}, "on_each_pair's_order": {"agree": 58, "disagree": 2, "too_close_to_tell": 6}, "mean_difference": -0.342, "mean_absolute_difference_as_percent_of_the_mean_size": 22.2, "mean_absolute_difference_in_changes_between_members_as_percent_of_their_mean_size": 23.5}, "ωB97M-V on a cluster against r²SCAN+rVV10": {"on_each_member's_sign": {"agree": 5, "disagree": 0}, "on_each_pair's_order": {"agree": 6, "disagree": 2, "too_close_to_tell": 2}, "mean_difference": 0.162, "mean_absolute_difference_as_percent_of_the_mean_size": 10.8, "mean_absolute_difference_in_changes_between_members_as_percent_of_their_mean_size": 76.5}}}, {"quantity": "the reaction energy, in eV", "methods_and_checks": [{"for": ["4H-SiC(000-1), with one H on each top C atom; site 1; (*Si)CH₃", "Ge(100)-(2×1), with one H on each dimer atom; site 1; (*Ge)GeH₃", "Ge(110), with one H on each top Ge atom; site 1; (*Ge)GeH₃", "Si(110), with one H on each top Si atom; site 1; (*Si)SiH₃", "Si₀.₅Ge₀.₅(100)-(2×1), with one H on each dimer atom; site 1; (*Ge)GeH₃", "Si₀.₅Ge₀.₅(100)-(2×1), with one H on each dimer atom; site 2; (*Si)SiH₃", "Si₀.₅Ge₀.₅(100)-(2×1), with one H on each dimer atom; site 3; (*Si)GeH₃", "Si₀.₅Ge₀.₅(100)-(2×1), with one H on each dimer atom; site 4; (*Ge)SiH₃", "Si₀.₅Ge₀.₅(100)-(2×1), with one H on each dimer atom; site 5; (*Si)GeH₃", "Si₀.₅Ge₀.₅(100)-(2×1), with one H on each dimer atom; site 6; (*Si)SiH₃", "diamond(100)-(2×1), with one H on each dimer atom; site 1; (*C)CH₃"], "about": "Plane-wave PAW DFT on slabs in VASP 6.6.1, with no zero-point terms. A learned potential proposed the structures, r²SCAN+rVV10 converged them, and any other method is a single point on those. Against seven measured activation energies of eliminations from silanes, halodisilanes and germanes in the gas, r²SCAN+rVV10 with zero-point terms was off by 0.18 eV on average (8%), and missed our mark on the changes between like reactions (0.28 eV off, or about 100% of their mean size). On those molecules ωB97M-V (7%) and CCSD(T) (5%) met our marks. Taking SiF₂, SiCl₂, GeCl₂ or GeBr₂ out of a whole dimer on a perfect (100) terrace needed about twice the energy that their measured desorption temperatures imply (2.1 eV or 93% more, for an assumed prefactor of 10¹⁴ per second), which missed our mark, so a real face probably loses them by another route. These checks, and any counts of repeated searches, are from calculations in our DFT code, another code. The quickest 26 of 28 steps that were searched afresh in both codes had the same sort of outcome, though in one a search found only a part of the path. Their r²SCAN+rVV10 barriers and other energies differed by a mean 0.018 eV (under 2%), and by at most 0.05 eV but for two reaction energies (0.13 and 0.28 eV), whose searches probably found different products. The other 2 weren't compared. RPBE has no dispersion term, so can put a state that dispersion binds, as it does a large adsorbed molecule, far too high. The methods' agreement is therefore also counted without it. A value “on a cluster” is a hybrid's on the slab, corrected to the named method on a cluster that is cut from it, and so isn't independent of that hybrid's."}, {"for": ["4H-SiC(0001), with one H on each top Si atom; site 1; (*C)SiH₃", "Ge(111), with one H on each top Ge atom; site 1; (*Ge)GeH₃"], "about": "Plane-wave PAW DFT on slabs in VASP 6.6.1, with no zero-point terms. A learned potential proposed the structures, r²SCAN+rVV10 converged them, and any other method is a single point on those. Against seven measured activation energies of eliminations from silanes, halodisilanes and germanes in the gas, r²SCAN+rVV10 with zero-point terms was off by 0.18 eV on average (8%), and missed our mark on the changes between like reactions (0.28 eV off, or about 100% of their mean size). On those molecules ωB97M-V (7%) and CCSD(T) (5%) met our marks. Taking SiF₂, SiCl₂, GeCl₂ or GeBr₂ out of a whole dimer on a perfect (100) terrace needed about twice the energy that their measured desorption temperatures imply (2.1 eV or 93% more, for an assumed prefactor of 10¹⁴ per second), which missed our mark, so a real face probably loses them by another route. These checks, and any counts of repeated searches, are from calculations in our DFT code, another code. The quickest 26 of 28 steps that were searched afresh in both codes had the same sort of outcome, though in one a search found only a part of the path. Their r²SCAN+rVV10 barriers and other energies differed by a mean 0.018 eV (under 2%), and by at most 0.05 eV but for two reaction energies (0.13 and 0.28 eV), whose searches probably found different products. The other 2 weren't compared. RPBE has no dispersion term, so can put a state that dispersion binds, as it does a large adsorbed molecule, far too high. The methods' agreement is therefore also counted without it."}], "members": [{"member": "4H-SiC(000-1), with one H on each top C atom; site 1; (*Si)CH₃", "note": "Its own record lists a doubt. Earlier steps left its group in a pit, and the value includes the relief of any strain there.", "r²SCAN+rVV10": -0.73, "HSE06-D3(BJ)": -0.65, "rev-vdW-DF2": -0.93, "RPBE": -1.65, "ωB97M-V on a cluster": -0.6}, {"member": "4H-SiC(0001), with one H on each top Si atom; site 1; (*C)SiH₃", "note": "Its own record lists a doubt. Earlier steps left its group in a pit, and the value includes the relief of any strain there.", "r²SCAN+rVV10": 1.18, "HSE06-D3(BJ)": 1.45, "rev-vdW-DF2": 1.11, "RPBE": 0.17}, {"member": "Ge(100)-(2×1), with one H on each dimer atom; site 1; (*Ge)GeH₃", "note": "Earlier steps left its group in a pit, and the value includes the relief of any strain there. It's to the lowest product found, which is at another bond or site than the path. The path's own is +1.38 eV in r²SCAN+rVV10.", "r²SCAN+rVV10": 1.33, "HSE06-D3(BJ)": 1.49, "rev-vdW-DF2": 0.92, "RPBE": 0.2}, {"member": "Ge(110), with one H on each top Ge atom; site 1; (*Ge)GeH₃", "note": "Its own record lists a doubt. Earlier steps left its group in a pit, and the value includes the relief of any strain there.", "r²SCAN+rVV10": 0.22, "HSE06-D3(BJ)": 0.44, "rev-vdW-DF2": -0.12, "RPBE": -0.99, "ωB97M-V on a cluster": 0.46}, {"member": "Ge(111), with one H on each top Ge atom; site 1; (*Ge)GeH₃", "note": "Earlier steps left its group in a pit, and the value includes the relief of any strain there.", "r²SCAN+rVV10": 1.03, "HSE06-D3(BJ)": 1.26, "rev-vdW-DF2": 0.58, "RPBE": -0.1}, {"member": "Si(110), with one H on each top Si atom; site 1; (*Si)SiH₃", "note": "Its own record lists a doubt. Earlier steps left its group in a pit, and the value includes the relief of any strain there.", "r²SCAN+rVV10": 0.14, "HSE06-D3(BJ)": 0.43, "rev-vdW-DF2": 0.03, "RPBE": -0.87, "ωB97M-V on a cluster": 0.39}, {"member": "Si₀.₅Ge₀.₅(100)-(2×1), with one H on each dimer atom; site 1; (*Ge)GeH₃", "note": "Its own record lists a doubt. Earlier steps left its group in a pit, and the value includes the relief of any strain there.", "r²SCAN+rVV10": 1.41, "HSE06-D3(BJ)": 1.61, "rev-vdW-DF2": 1.07, "RPBE": 0.37, "ωB97M-V on a cluster": 1.8}, {"member": "Si₀.₅Ge₀.₅(100)-(2×1), with one H on each dimer atom; site 2; (*Si)SiH₃", "note": "Its own record lists a doubt. Earlier steps left its group in a pit, and the value includes the relief of any strain there.", "r²SCAN+rVV10": 1.43, "HSE06-D3(BJ)": 1.64, "rev-vdW-DF2": 1.11, "RPBE": 0.41, "ωB97M-V on a cluster": 1.77}, {"member": "Si₀.₅Ge₀.₅(100)-(2×1), with one H on each dimer atom; site 3; (*Si)GeH₃", "note": "Its own record lists a doubt. Earlier steps left its group in a pit, and the value includes the relief of any strain there.", "r²SCAN+rVV10": 1.95, "HSE06-D3(BJ)": 2.13, "rev-vdW-DF2": 1.63, "RPBE": 0.96, "ωB97M-V on a cluster": 2.29}, {"member": "Si₀.₅Ge₀.₅(100)-(2×1), with one H on each dimer atom; site 4; (*Ge)SiH₃", "note": "Its own record lists a doubt. Earlier steps left its group in a pit, and the value includes the relief of any strain there.", "r²SCAN+rVV10": 1.1, "HSE06-D3(BJ)": 1.3, "rev-vdW-DF2": 0.77, "RPBE": 0.05, "ωB97M-V on a cluster": 1.43}, {"member": "Si₀.₅Ge₀.₅(100)-(2×1), with one H on each dimer atom; site 5; (*Si)GeH₃", "note": "Its own record lists a doubt. Earlier steps left its group in a pit, and the value includes the relief of any strain there.", "r²SCAN+rVV10": 1.45, "HSE06-D3(BJ)": 1.65, "rev-vdW-DF2": 1.08, "RPBE": 0.35, "ωB97M-V on a cluster": 1.81}, {"member": "Si₀.₅Ge₀.₅(100)-(2×1), with one H on each dimer atom; site 6; (*Si)SiH₃", "note": "Its own record lists a doubt. Earlier steps left its group in a pit, and the value includes the relief of any strain there. It's to the lowest product found, which is at another bond or site than the path. The path's own is +1.94 eV in r²SCAN+rVV10.", "r²SCAN+rVV10": 1.46, "HSE06-D3(BJ)": 1.64, "rev-vdW-DF2": 1.19, "RPBE": 0.5}, {"member": "diamond(100)-(2×1), with one H on each dimer atom; site 1; (*C)CH₃", "note": "Its own record lists a doubt. Earlier steps left its group in a pit, and the value includes the relief of any strain there. It's to the lowest product found, which is at another bond or site than the path. The path's own is -0.35 eV in r²SCAN+rVV10. r²SCAN+rVV10 chose that product, and in HSE06-D3(BJ) the record's other one is lower.", "r²SCAN+rVV10": -0.47, "HSE06-D3(BJ)": -0.08, "rev-vdW-DF2": -0.64, "RPBE": -1.66}], "agreement": {"margin": 0.03, "all methods but RPBE and ωB97M-V on a cluster": {"on_each_member's_sign": {"agree": 11, "disagree": 1, "too_close_to_tell": 1}, "on_each_pair's_order": {"agree": 67, "disagree": 3, "too_close_to_tell": 8}}, "all methods": {"on_each_member's_sign": {"agree": 10, "disagree": 3}, "on_each_pair's_order": {"agree": 66, "disagree": 4, "too_close_to_tell": 8}}, "HSE06-D3(BJ) against r²SCAN+rVV10": {"on_each_member's_sign": {"agree": 13, "disagree": 0}, "on_each_pair's_order": {"agree": 72, "disagree": 0, "too_close_to_tell": 6}, "mean_difference": 0.216, "mean_absolute_difference_as_percent_of_the_mean_size": 20.2, "mean_absolute_difference_in_changes_between_members_as_percent_of_their_mean_size": 8.6}, "rev-vdW-DF2 against r²SCAN+rVV10": {"on_each_member's_sign": {"agree": 11, "disagree": 1, "too_close_to_tell": 1}, "on_each_pair's_order": {"agree": 68, "disagree": 3, "too_close_to_tell": 7}, "mean_difference": -0.285, "mean_absolute_difference_as_percent_of_the_mean_size": 26.6, "mean_absolute_difference_in_changes_between_members_as_percent_of_their_mean_size": 14.5}, "RPBE against r²SCAN+rVV10": {"on_each_member's_sign": {"agree": 10, "disagree": 3}, "on_each_pair's_order": {"agree": 70, "disagree": 1, "too_close_to_tell": 7}, "mean_difference": -1.06, "mean_absolute_difference_as_percent_of_the_mean_size": 99.0, "mean_absolute_difference_in_changes_between_members_as_percent_of_their_mean_size": 11.3}, "ωB97M-V on a cluster against r²SCAN+rVV10": {"on_each_member's_sign": {"agree": 8, "disagree": 0}, "on_each_pair's_order": {"agree": 25, "disagree": 0, "too_close_to_tell": 3}, "mean_difference": 0.298, "mean_absolute_difference_as_percent_of_the_mean_size": 28.2, "mean_absolute_difference_in_changes_between_members_as_percent_of_their_mean_size": 9.2}}}]}